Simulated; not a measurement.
{"fragment": "C", "formula": "C", "covered_by": "Br*, 7 in the cell, or 6.2 a nm²", "face": "Mo(110)", "about": "Part of a network of reactions for the thermal atomic layer deposition of Mo on itself. The slab was cut from the crystal at rev-vdW-DF2's lattice (a = 3.149 Å), and is 6.7 Å thick, with its lowest 50% of atoms held. In rev-vdW-DF2's tests of this slab with Cl, CO and an adatom, a finer k-mesh than the energies' moved an energy of adsorption by up to 0.03 eV (1.5%), a wider cell (where the site was the same) by 0.02 eV (0.8%), and more held layers by 0.02 eV (0.9%), where the percentages are of those energies' mean size. ", "method": "Plane-wave PAW DFT in our DFT code. rev-vdW-DF2 made the structures and vibrations, from starts that learned potentials proposed, and r²SCAN+rVV10, optB88-vdW and RPBE are single points on those structures. optB88-vdW is close kin to rev-vdW-DF2, so their agreement shows little. RPBE has no dispersion, so it binds large fragments too weakly, to the slab and to each other. A star marks what is adsorbed. Energies are electronic, with no zero-point energy unless they say so. PET-MAD ran with D3 dispersion. The slab is Mo64, with its lowest 32 atoms held, in a cell of 1.12 nm² by 22.5 Å, with a dipole correction. Its k-mesh is 2×2 shifted for structures and 3×3 for energies, which are extrapolated from a Gaussian smearing of 0.2 eV. Each energy had a search for lower electronic states. rev-vdW-DF2's also tested for a magnet, and the other methods have spin only where it found one. In a bond or a structure the slab's atoms are marked (s) and the layer's (l), and z is from the slab's highest atom under the layer alone. Atoms count as bonded within 1.22 times the sum of their covalent radii plus 0.1 Å, and hollows of different stacking aren't told apart. Wavenumbers are with the slab held still, so by the reduced mass the stretch of a bond to one of its atoms is too low, by up to about half where that atom is much the lighter. The layer is held still too, so the stretch of a heavy atom's bond to one of its light atoms can be several times too low. The layer's copies are spectators, and whatever the equation names is added to them. Every structure has that same count, which stay whole on the slab but are arranged anew, and its energy is taken against the layer alone, as its own search arranged it, which needn't be the lowest way. What is added can squeeze the spectators into the rest of a small cell, which can cost more than on a wide face at this coverage. Only a metal atom that is added, bare or in a complex, may bond to spectators, and not if one of its ligands is their like. Any other bond to one counts as another species, and so as another step. Whether such a layer would form, or last at a process's temperature, isn't tested here.", "the_layer_alone_in_rev-vdW-DF2": {"copies_by_their_bonds": {"Br to 3 Mo": 6, "Br to 4 Mo": 1}}, "known_errors": ["Against 9 binding energies of H, O and small molecules on Ru, Rh and Ir, derived from measurements, the mean absolute error was 0.33 eV (29% of the mean size) in rev-vdW-DF2, 0.49 (43%) in r²SCAN+rVV10, 0.33 (29%) in optB88-vdW and 0.29 (25%) in RPBE. In rev-vdW-DF2, all of them were too strong. RPBE's error is mostly that of NH₃ and two alkanes, which it binds too weakly or not at all. In rev-vdW-DF2, 7 differences between them of over 0.2 eV (0.61 on average) were 25% off, and 100% had the right sign. So rev-vdW-DF2 missed our pass mark (0.2 eV and 25%, with differences under 50% off and 85% right in sign). Trends between faces are barely tested. No measured case had a halogen, a precursor or a large ligand, or was on Mo or a compound.", "That check is of clean faces. Among spectators only two values were checked, water's binding among O on Ru and CO's barrier to burning among O on Rh (with 0.44 of a layer, against the measured 0.5), and the mean absolute error was 0.18 eV (20% of the mean size) in rev-vdW-DF2, 0.33 (37%) in r²SCAN+rVV10, 0.18 (21%) in optB88-vdW and 0.27 (30%) in RPBE. These are too few for a pass.", "A lower arrangement may exist. A fragment that is no step's reactant has seldom had such a start.", "Of 161 random states and tops on covered faces, a search twice as long from another seed found one lower by over 0.1 eV for 29 (18%), by 1.12 eV at most, and only a higher one for 25. It found one for 1 of the 2 that had none.", "In 14 random cases with no spin in the narrower cells, VASP's r²SCAN+rVV10 gave the saddles' heights over their two ends within 0.008 eV of this program's on average (1.0% of their mean size), and 0.04 eV at worst."], "search": "The learned potential PET-MAD relaxed 72 starts, and then 32 changes to the lowest. Some were set aside, as it bonded to a spectator (9 starts). Another learned potential relaxed the lowest again. DFT relaxed 3 of the proposed structures.", "reaction": "CH4(g) → C* + 2 H2(g)", "its_energy_eV": {"covered": {"rev-vdW-DF2": 0.95, "r²SCAN+rVV10": 1.02, "optB88-vdW": 1.04, "RPBE": 1.41, "range": "0.46 eV, 42% of their mean size (0.09 eV without RPBE)", "signs": "agree"}, "clean": {"rev-vdW-DF2": 0.87, "r²SCAN+rVV10": 0.94, "optB88-vdW": 0.92, "RPBE": 1.28}}, "rise_from_the_clean_face_eV": {"rev-vdW-DF2": 0.08, "r²SCAN+rVV10": 0.08, "optB88-vdW": 0.12, "RPBE": 0.13, "range": "0.05 eV, 49% of their mean size (0.04 eV without RPBE)", "signs": "agree"}, "in_rev-vdW-DF2": {"bonded": "C to 5 Mo", "bonded_on_the_clean_face": "C to 5 Mo", "bonds_to_the_slab_Å": {"C1–Mo(s)": [1.99, 2.0, 2.13, 2.13, 2.43]}, "bader_charge_e": -1.31, "work_function_eV": {"the_layer_alone": 4.38, "with_it": 4.39}, "wavenumbers_cm-1": "303 547 772", "to_the_nearest_spectators_Å": ["C1–Br(l) 3.59", "C1–Br(l) 3.84", "C1–Br(l) 3.88"], "structure_Å": "C1 0.00 0.00 0.17; Mo(s) -0.03 0.02 -2.26; Mo(s) -1.74 1.18 -0.16; Mo(s) -1.14 -1.62 -0.06; Mo(s) 1.13 1.62 -0.09; Mo(s) 1.72 -1.22 -0.19; Br(l) -3.09 0.10 2.00; Br(l) 2.64 2.08 2.02; Br(l) -1.08 -3.22 2.05"}, "run_times": ["a search for a fragment's layers with the learned potential PET-MAD (78 atoms): 1,186 s on 16 vCPUs (AMD EPYC).", "anneals by molecular dynamics, and relaxations with a learned potential, and not DFT (71 atoms): 87 s on one shared H100.", "relaxations with a learned potential, and not DFT, 2 runs (71 to 72 atoms): 1 to 2 s each on one shared H100.", "rev-vdW-DF2 relaxation of a slab in our DFT code, 8 runs (71 to 72 atoms): 37 to 166 s each on 16 vCPUs (AMD EPYC, Intel Xeon).", "rev-vdW-DF2 single point on a slab in our DFT code, with a search for lower electronic states, 3 runs (71 to 72 atoms): 21 to 306 s each on 16 vCPUs (AMD EPYC).", "a search for a fragment's poses with the learned potential PET-MAD (65 atoms): 50 s on 16 vCPUs (AMD EPYC).", "a search for a fragment's poses among spectators with the learned potential PET-MAD (72 atoms): 204 s on 16 vCPUs (AMD EPYC).", "r²SCAN+rVV10 single point on a slab in our DFT code, with a search for lower electronic states, 2 runs (71 to 72 atoms): 138 to 143 s each on 16 vCPUs (AMD EPYC).", "optB88-vdW single point on a slab in our DFT code, with a search for lower electronic states, 2 runs (71 to 72 atoms): 43 to 48 s each on 16 vCPUs (AMD EPYC).", "RPBE single point on a slab in our DFT code, with a search for lower electronic states, 2 runs (71 to 72 atoms): 32 to 76 s each on 16 vCPUs (AMD EPYC).", "rev-vdW-DF2 force constants of an adsorbate by finite differences in our DFT code (72 atoms): 190 s on 16 vCPUs (Intel Xeon)."]}